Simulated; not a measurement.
{"formula": "Nd6CdSi2S14", "space_group": "P3", "property": "effective masses", "method": {"name": "r²SCAN without spin–orbit coupling or phonons, as the bare bands' conductivity masses, averaged over each edge's carriers at 300 K", "program": "Our DFT code and BoltzTraP2 26.3.1", "known_error": "We have no test with 4f electrons in the core, and in our tests against HSE06 with spin–orbit coupling, r²SCAN's mean masses were 8% off for the electrons of 12 semiconductors and 13% off for the holes of nine, which were mostly too light."}, "notes": ["A carrier's mass is the harmonic mean over directions.", "The distance to the next band is the least at one k-point, among the states within 0.1 eV of the edge.", "Real 4f levels, which are left out, can lie within the gap, and then take the place of a band edge.", "Coordinates of k are in the reciprocal axes of the conventional cell.", "The remaining notes are on the crystal's structure and ground state.", "Nd is calculated as trivalent, with its 4f electrons held in the core, so their moment and levels are left out. Its PAW file is pslibrary's, regenerated with an added f projector that was set by agreement with VASP.", "The gap in r²SCAN is usually too narrow, but the 4f levels that are left out, above all Pr's and Tb's, can really lie inside a wide gap, and make the real one narrower still."], "values": {"electron_mass_mₑ": 0.9, "electron_masses_by_direction_mₑ": {"in the ab plane": 1.3, "along c": 0.56}, "electron_density_of_states_mass_mₑ": 1.4, "effective_density_of_conduction_states_at_300_K_per_cm3": 4.3e+19, "conduction_bottom_at": "near k = (0.32, 0.32, 0)", "distance_to_the_next_conduction_band_eV": 0.5, "hole_mass_mₑ": 2.6, "hole_masses_by_direction_mₑ": {"in the ab plane": 2.2, "along c": 4.2}, "hole_density_of_states_mass_mₑ": 4.9, "effective_density_of_valence_states_at_300_K_per_cm3": 2.7e+20, "valence_top_at": "M", "distance_to_the_next_valence_band_eV": 0.05}, "structure": {"cell": {"a": 10.256, "c": 5.722}, "sites": [["Nd", "3d", 0.1227, 0.358, 0], ["Nd", "3d", 0.3582, 0.2351, 0.494], ["Cd", "1a", 0, 0, 0.7555], ["Si", "1b", "1/3", "2/3", 0.4131], ["Si", "1c", "2/3", "1/3", 0.9053], ["S", "1b", "1/3", "2/3", 0.779], ["S", "1c", "2/3", "1/3", 0.272], ["S", "3d", 0.0877, 0.255, 0.5162], ["S", "3d", 0.1148, 0.5911, 0.2683], ["S", "3d", 0.2544, 0.1689, 0.0051], ["S", "3d", 0.5236, 0.1145, 0.7628]], "relaxed_in": "r²SCAN", "starting_structure": "a calculated one from the Alexandria database"}, "ground_state": {"method": "r²SCAN", "program": "our DFT code", "energy_above_hull_meV_per_atom": 0, "magnetic_order_without_4f_moments": "none"}, "run_times": {"this_property": ["Our DFT code, r²SCAN single point with band energies, 6 runs (23 atoms, 24 k-points): from 12 s (bands at 66 k-points) to 1.9 min (bands at 320 k-points) on 16 vCPUs, summing to 6.1 min.", "Our DFT code, r²SCAN single point with band energies (23 atoms, 24 k-points, bands at 1 k-point): 23 s on 4 vCPUs (Intel Xeon).", "BoltzTraP2, band interpolation and Boltzmann transport (23 atoms, 6 bands, 478 irreducible k-points): 13 s on 4 vCPUs (Intel Xeon).", "Together these used 1.7 vCPU-hours."]}}